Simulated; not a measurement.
{"material": "amorphous SiO₂/largely crystalline HfO₂ with an oxide layer of 50% Ga and 50% Y", "family": "dipole layers between amorphous silica and largely crystalline hafnia", "design": {"dopant": "Ga", "codopant": "Y", "share": 50}, "added_cations_1e14_per_cm2": {"Ga": 3.63, "Y": 3.63}, "method": "Learned potentials made this structure. NEP89 quenched the two films, and PET-MAD relaxed them, and then, with every mass set to 25 u, melted the middle of the stack at 5000 K, held it at 3200 K for 4.5 ps, cooled it to 1400 K in 9 ps and then to 100 K, and relaxed it. r²SCAN at 500 eV (PAW, Γ point, dipole correction) then relaxed it for up to 12 steps, towards 0.12 eV/Å. Atoms tagged 0 stayed where the potentials put them, and those tagged 2 moved as one body. The undoped stacks' and crystalline oxides' values were calculated beforehand in the DFT code, with the same PAW files. A threshold shift is the vacuum step of a blank, which is the same stack with a layer of HfO₂, less this stack's.", "check_against_measurements": "This method missed its check: for six elements, differences between mean shifts were 0.32 V off, where 0.25 was allowed and predicting no change gives 0.44. That supports a large change's direction, and not its size. The other quantities are unchecked. No measured shift was compared for Ga. Measured with Y alone, in other stacks: −0.14 V for 0.1 nm of its oxide, and −0.22 V for 0.7 nm (Zheng et al., IEEE Transactions on Electron Devices, 2022).", "limits": "There is no silicon channel, gate metal or fixed charge, and the layer was put at the interface by hand. The potentials have no explicit long-range electrostatics. PET-MAD's energies favour large dipoles more than r²SCAN's do, so it probably exaggerates differences between layers. The slab's free faces can set its gap. The melt's height is fixed by an assumed volume for each oxide, which the added thickness mostly repeats.", "note": "This is one small glass. Its step scatters from glass to glass by 0.6 to 1.2 V, depending on the layer, so only the mean of many is a prediction. A state's shares are as the DFT code divides it among the atoms, and another division would give other shares.", "zero_of_the_shifts": "The blank only adds HfO₂ to HfO₂, which should shift nothing, yet its vacuum step lies 0.26 ± 0.05 V from that of the stack with no layer, for an unknown cause. So the zero of these shifts is unsure by about that much, and those from the blank were mostly more negative than the measured ones. This layer's mean shift is negative from the blank and positive from the stack with no layer, so the calculation doesn't show which way it moves a threshold.", "threshold_shift_of_all_cells_V": {"mean": -0.249, "standard_error": 0.071, "cells": 126, "mean_from_the_stack_with_no_layer": 0.009}, "r2SCAN": {"vacuum_step_hafnia_less_silica_eV": -1.483, "slab_gap_eV": 3.548, "highest_filled_state_shares": {"O": 0.95, "Si": 0.0, "Hf": 0.03, "Y": 0.02, "Ga": 0.0}, "lowest_empty_state_shares": {"O": 0.54, "Si": 0.03, "Hf": 0.05, "Y": 0.06, "Ga": 0.32}, "threshold_shift_V": 0.069, "largest_force_left_eV_per_angstrom": 0.107, "dopants": {"Ga": {"effective_coordination_number": 4.06, "oxygen_bond_angstrom": 1.88, "share_of_its_oxygens_on_Si": 0.5, "share_of_its_oxygens_on_Hf": 0.42}, "Y": {"effective_coordination_number": 5.0, "oxygen_bond_angstrom": 2.275, "share_of_its_oxygens_on_Si": 0.32, "share_of_its_oxygens_on_Hf": 0.68}}, "Si_O_Si_bridges": 41, "oxygens_on_one_Si": 14, "O_O_bonds": 0}, "structure_from_the_learned_potentials": {"cell_angstrom": [10.5, 10.5, 29.0], "elements": "O O O O O Si Si O Si Si Si O Si Si O O O Si O Si Si O O Si Si Si O O O O O Si O O O O O O O O Si O O O Si O O O O O O O O Si O O O Si Si O Si Si Si O Si O Si O O O O O Hf O O O Hf O Hf O O O O O O O Hf O O O Hf Hf O O O O Hf O O O O O O Hf Hf O Hf O Hf O O Hf O O Hf Hf O O Hf O Hf O Hf O Hf O Hf O O Hf O Hf O O Hf O O O O O O O Hf Hf Y Y O O O O O O O O Ga Ga Y O O Y Ga O Ga O", "tags": "10101100000011110010110100110001001100111010000101011100101101001011011021122222121211221221222121211111111222211122211221121112221212122121121111111111111111111111", "positions_angstrom": [[9.891, 7.626, 10.789], [6.463, 9.793, 5.303], [6.094, 7.934, 12.209], [7.145, 3.904, 5.684], [4.843, 8.92, 15.484], [9.371, 0.839, 9.097], [5.062, 9.721, 6.141], [4.737, 3.018, 6.227], [2.286, 0.317, 6.22], [1.471, 7.931, 7.489], [6.609, 5.971, 8.576], [3.157, 4.156, 7.957], [2.026, 4.818, 12.024], [9.724, 6.151, 11.452], [1.236, 8.103, 9.052], [1.49, 3.457, 12.655], [5.326, 6.929, 8.201], [5.747, 4.28, 6.418], [1.664, 9.085, 11.302], [3.699, 2.698, 7.416], [0.442, 8.767, 10.28], [4.878, 2.246, 11.284], [3.79, 0.089, 5.584], [3.398, 8.305, 15.907], [8.681, 3.822, 6.252], [6.807, 9.943, 8.57], [10.096, 10.114, 9.903], [3.757, 9.232, 12.795], [4.597, 8.189, 6.031], [6.177, 4.528, 7.969], [0.676, 4.201, 8.595], [3.87, 1.693, 10.108], [8.748, 3.639, 7.871], [8.982, 10.395, 5.364], [8.678, 6.25, 12.69], [6.527, 6.357, 10.175], [1.889, 9.407, 6.932], [8.011, 6.479, 7.855], [9.691, 2.283, 9.813], [7.731, 0.687, 9.096], [2.154, 3.969, 9.241], [4.516, 2.015, 8.635], [3.411, 1.316, 13.172], [9.978, 0.842, 7.58], [9.97, 1.032, 5.964], [5.452, 10.163, 7.68], [8.366, 7.775, 5.541], [2.439, 2.51, 9.951], [2.732, 6.909, 7.237], [0.558, 8.108, 13.986], [0.962, 0.732, 5.356], [6.319, 0.387, 16.444], [3.606, 0.119, 10.396], [0.687, 9.26, 15.063], [9.45, 2.54, 5.604], [2.49, 1.681, 7.094], [4.152, 8.049, 10.507], [7.912, 9.303, 5.882], [3.289, 9.253, 11.258], [6.507, 9.012, 9.843], [9.066, 6.73, 6.595], [5.763, 7.785, 10.609], [4.341, 6.862, 6.892], [4.889, 5.607, 5.987], [4.821, 1.971, 12.912], [9.337, 5.275, 5.914], [9.709, 3.795, 9.191], [5.082, 3.356, 13.757], [0.046, 7.358, 6.926], [2.411, 4.998, 10.458], [9.382, 4.952, 10.34], [7.828, 9.237, 7.515], [9.458, 9.394, 22.157], [5.831, 3.86, 19.0], [7.19, 2.03, 18.508], [0.071, 0.644, 21.878], [6.79, 7.644, 23.248], [5.638, 2.394, 23.688], [4.199, 2.392, 22.168], [2.83, 9.386, 23.63], [9.241, 9.35, 20.018], [0.386, 5.894, 23.693], [6.854, 9.648, 19.098], [5.639, 5.897, 23.688], [6.661, 5.922, 19.808], [2.539, 4.394, 15.269], [6.791, 4.145, 23.253], [2.829, 5.889, 23.641], [1.579, 9.677, 19.246], [0.072, 4.142, 21.881], [9.456, 2.394, 22.16], [2.725, 7.87, 19.474], [2.793, 0.642, 21.682], [5.319, 4.142, 21.872], [2.83, 2.385, 23.646], [3.681, 5.98, 19.787], [9.457, 5.894, 22.156], [8.349, 4.586, 17.708], [0.387, 2.392, 23.697], [0.326, 2.69, 15.953], [4.005, 9.313, 20.079], [3.919, 2.42, 20.133], [10.39, 8.838, 16.383], [5.495, 9.456, 17.567], [5.236, 5.579, 18.314], [4.332, 0.487, 18.154], [10.03, 5.801, 18.035], [5.32, 7.64, 21.862], [4.202, 5.89, 22.167], [2.796, 7.63, 21.682], [8.078, 2.398, 23.625], [7.561, 7.702, 19.517], [3.212, 6.825, 15.32], [1.064, 4.576, 18.433], [1.539, 7.64, 23.267], [1.537, 4.139, 23.273], [8.046, 4.144, 21.668], [0.979, 7.271, 18.632], [2.597, 3.944, 19.63], [8.046, 0.648, 21.668], [6.787, 0.645, 23.251], [9.25, 5.683, 19.966], [10.377, 9.041, 18.319], [8.078, 9.395, 23.618], [1.98, 3.278, 16.873], [9.155, 2.468, 20.096], [8.274, 0.746, 19.431], [2.794, 4.132, 21.689], [0.388, 9.392, 23.695], [4.203, 9.39, 22.159], [7.191, 9.126, 14.166], [1.539, 0.64, 23.269], [5.909, 0.782, 13.422], [0.074, 7.645, 21.873], [7.761, 4.003, 19.555], [5.639, 9.394, 23.681], [8.078, 5.898, 23.62], [8.902, 7.567, 18.09], [8.049, 7.642, 21.666], [1.842, 2.185, 18.769], [8.227, 1.923, 15.191], [5.317, 0.644, 21.866], [2.955, 0.671, 19.554], [4.417, 5.068, 14.585], [7.893, 4.628, 15.597], [5.247, 2.361, 17.388], [6.072, 7.473, 17.963], [0.665, 5.806, 12.21], [0.196, 0.301, 14.745], [3.614, 4.158, 17.934], [9.947, 5.631, 15.918], [3.152, 5.508, 12.973], [3.566, 8.223, 17.571], [6.468, 6.015, 14.425], [7.15, 0.467, 14.817], [5.354, 9.33, 13.592], [1.773, 1.956, 14.172], [9.541, 0.456, 17.797], [2.265, 9.381, 15.529], [1.115, 6.127, 14.492], [9.706, 1.273, 16.117], [5.624, 4.605, 16.379], [7.344, 7.289, 13.409], [3.184, 1.98, 16.123]]}, "structure_after_r2SCAN": {"cell_angstrom": [10.5, 10.5, 29.0], "elements": "O O O O O Si Si O Si Si Si O Si Si O O O Si O Si Si O O Si Si Si O O O O O Si O O O O O O O O Si O O O Si O O O O O O O O Si O O O Si Si O Si Si Si O Si O Si O O O O O Hf O O O Hf O Hf O O O O O O O Hf O O O Hf Hf O O O O Hf O O O O O O Hf Hf O Hf O Hf O O Hf O O Hf Hf O O Hf O Hf O Hf O Hf O Hf O O Hf O Hf O O Hf O O O O O O O Hf Hf Y Y O O O O O O O O Ga Ga Y O O Y Ga O Ga O", "tags": "10101100000011110010110100110001001100111010000101011100101101001011011021122222121211221221222121211111111222211122211221121112221212122121121111111111111111111111", "positions_angstrom": [[9.786, 7.67, 10.7], [6.463, 9.793, 5.303], [6.016, 7.963, 12.161], [7.145, 3.904, 5.684], [4.636, 8.986, 15.34], [9.35, 0.863, 9.085], [5.062, 9.721, 6.141], [4.737, 3.018, 6.227], [2.286, 0.317, 6.22], [1.471, 7.931, 7.489], [6.609, 5.971, 8.576], [3.157, 4.156, 7.957], [1.987, 4.937, 11.886], [9.642, 6.202, 11.373], [1.211, 8.107, 9.043], [1.438, 3.557, 12.444], [5.326, 6.929, 8.201], [5.747, 4.28, 6.418], [1.605, 9.107, 11.25], [3.699, 2.698, 7.416], [0.384, 8.784, 10.241], [4.846, 2.278, 11.245], [3.79, 0.089, 5.584], [3.161, 8.402, 15.694], [8.681, 3.822, 6.252], [6.807, 9.943, 8.57], [10.06, 10.14, 9.886], [3.672, 9.231, 12.71], [4.597, 8.189, 6.031], [6.177, 4.528, 7.969], [0.676, 4.201, 8.595], [3.839, 1.708, 10.089], [8.748, 3.639, 7.871], [8.982, 10.395, 5.364], [8.617, 6.282, 12.63], [6.507, 6.364, 10.17], [1.889, 9.407, 6.932], [8.011, 6.479, 7.855], [9.679, 2.296, 9.814], [7.712, 0.707, 9.079], [2.152, 3.99, 9.218], [4.516, 2.015, 8.635], [3.273, 1.351, 13.043], [9.978, 0.842, 7.58], [9.97, 1.032, 5.964], [5.452, 10.163, 7.68], [8.366, 7.775, 5.541], [2.425, 2.543, 9.933], [2.732, 6.909, 7.237], [0.304, 8.19, 13.759], [0.962, 0.732, 5.356], [6.046, 0.474, 16.323], [3.557, 0.135, 10.338], [0.454, 9.35, 14.823], [9.45, 2.54, 5.604], [2.49, 1.681, 7.094], [4.106, 8.07, 10.418], [7.912, 9.303, 5.882], [3.229, 9.261, 11.178], [6.503, 9.013, 9.835], [9.066, 6.73, 6.595], [5.712, 7.792, 10.56], [4.341, 6.862, 6.892], [4.889, 5.607, 5.987], [4.7, 2.0, 12.862], [9.337, 5.275, 5.914], [9.705, 3.802, 9.182], [4.945, 3.37, 13.734], [0.046, 7.358, 6.926], [2.415, 5.107, 10.339], [9.326, 4.973, 10.294], [7.828, 9.237, 7.515], [9.045, 9.514, 21.919], [5.457, 3.954, 18.811], [6.835, 2.146, 18.306], [-0.342, 0.764, 21.64], [6.376, 7.763, 23.01], [5.225, 2.514, 23.449], [3.786, 2.512, 21.93], [2.417, 9.505, 23.392], [8.898, 9.461, 19.783], [-0.027, 6.014, 23.455], [6.515, 9.752, 18.943], [5.226, 6.017, 23.449], [6.315, 6.007, 19.585], [2.313, 4.514, 15.045], [6.377, 4.264, 23.015], [2.416, 6.008, 23.403], [1.221, 9.782, 19.011], [-0.342, 4.262, 21.643], [9.042, 2.514, 21.922], [2.369, 7.986, 19.239], [2.38, 0.762, 21.444], [4.905, 4.262, 21.633], [2.416, 2.504, 23.408], [3.315, 6.086, 19.574], [9.044, 6.014, 21.918], [8.04, 4.667, 17.488], [-0.027, 2.511, 23.459], [0.037, 2.838, 15.635], [3.639, 9.436, 19.838], [3.524, 2.535, 19.899], [10.169, 8.943, 16.152], [5.161, 9.576, 17.438], [4.895, 5.684, 18.11], [3.977, 0.618, 17.931], [9.69, 5.917, 17.816], [4.907, 7.76, 21.624], [3.788, 6.01, 21.929], [2.383, 7.75, 21.444], [7.664, 2.517, 23.387], [7.236, 7.782, 19.285], [2.985, 6.91, 15.142], [0.71, 4.676, 18.199], [1.125, 7.759, 23.028], [1.123, 4.259, 23.035], [7.633, 4.264, 21.43], [0.633, 7.373, 18.403], [2.242, 4.065, 19.388], [7.633, 0.768, 21.43], [6.374, 0.764, 23.013], [8.87, 5.842, 19.737], [10.031, 9.143, 18.086], [7.664, 9.514, 23.38], [1.659, 3.427, 16.622], [8.8, 2.575, 19.865], [7.933, 0.858, 19.188], [2.38, 4.251, 21.451], [-0.026, 9.511, 23.456], [3.79, 9.51, 21.921], [7.084, 9.156, 14.133], [1.125, 0.76, 23.031], [5.763, 0.789, 13.339], [-0.339, 7.764, 21.634], [7.399, 4.101, 19.32], [5.225, 9.514, 23.442], [7.665, 6.018, 23.382], [8.556, 7.686, 17.823], [7.635, 7.762, 21.427], [1.504, 2.3, 18.476], [7.974, 2.007, 15.042], [4.903, 0.764, 21.628], [2.577, 0.792, 19.302], [4.249, 5.161, 14.437], [7.688, 4.594, 15.371], [4.902, 2.484, 17.169], [5.724, 7.587, 17.794], [0.614, 5.902, 12.075], [-0.033, 0.394, 14.512], [3.273, 4.296, 17.699], [9.695, 5.706, 15.723], [3.134, 5.616, 12.79], [3.235, 8.34, 17.362], [6.333, 6.038, 14.267], [6.958, 0.501, 14.754], [5.257, 9.346, 13.501], [1.582, 2.021, 13.946], [9.222, 0.563, 17.551], [2.04, 9.47, 15.258], [0.872, 6.217, 14.343], [9.502, 1.371, 15.884], [5.349, 4.707, 16.224], [7.281, 7.342, 13.355], [2.844, 2.084, 15.91]]}, "run_times": ["melt and quench of 2 cells with the learned potential PET-MAD, 64 runs (164 atoms): 1,965 to 5,488 s each on 4 vCPUs (AMD EPYC, Intel Xeon).", "r²SCAN relaxation, 127 runs (164 atoms): 103 to 983 s each on 16 vCPUs (AMD EPYC, Intel Xeon).", "HSE06 single point, 4 runs (164 atoms): 441 to 606 s each on 16 vCPUs (AMD EPYC)."]}